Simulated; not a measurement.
{"formula": "Y2Pd3Ga5", "space_group": "Cmc2_1", "property": "orbital make-up of the electronic states", "method": {"name": "r²SCAN, with Löwdin's projections of the states", "program": "our DFT code", "known_error": "In our tests on 61 crystals, our DFT code and VASP agreed within 0.05 eV on a centre and 1 point on a share nine times in ten, but another choice of orbitals often changes a share by 10 to 60% of itself, and typically moves a centre by 0.1 eV, or by 0.3 for an early metal's d and 0.7 for a metal's p."}, "notes": ["Our DFT code projects the states on free atoms' orbitals, made orthogonal by Löwdin's method, and our own script averages over energy, so counts and shares are approximate.", "A shell's centre is the mean energy of the middle 80% of its filled states, over all its element's atoms, and its marks are the means around their 10% and 90% points. Its count includes its share of the bonds, so a formally empty shell has one too.", "Energies are from the Fermi level, and states are counted down to −12 eV, or −17 for Y 4d, Ga 4s and Ga 4p. A shell may have gaps between its marks, so its centre is a mean and needn't be a level. Weight in a distant band can pull a mark far out, and the centre too.", "Densities of states are of both spins, and are converged to about 5%, except beside narrow peaks and in dips. Those at the Fermi level are averaged over about 0.1 eV, so beside a steep edge they take in its tail.", "The rest of the states lies in shells that aren't named, such as most elements' outer s, or in no orbital, as between the atoms. Most metals' empty p shells aren't projected on, so their neighbours' counts and shares take in part of that weight.", "The d shell of Y is wide enough to take in part of the neighbours' states, so its weight in the filled states and at the Fermi level can be too high."], "structure": {"cell": {"a": 4.364, "b": 24.611, "c": 6.682}, "sites": [["Y", "4a", 0, 0.016, 0], ["Y", "4a", 0, 0.3252, 0.0241], ["Pd", "4a", 0, 0.1058, 0.7286], ["Pd", "4a", 0, 0.275, 0.5359], ["Pd", "4a", 0, 0.4462, 0.7867], ["Ga", "4a", 0, 0.1042, 0.3333], ["Ga", "4a", 0, 0.2058, 0.8329], ["Ga", "4a", 0, 0.2087, 0.2331], ["Ga", "4a", 0, 0.3775, 0.4866], ["Ga", "4a", 0, 0.4494, 0.1849]], "relaxed_in": "r²SCAN", "starting_structure": "a calculated one from the Alexandria database"}, "values": {"filled_shells": {"Y 4d": {"electrons_per_atom": 2.1, "centre_eV": -2.57, "lower_mark_eV": -6.9, "upper_mark_eV": -0.3}, "Pd 4d": {"electrons_per_atom": 9.2, "centre_eV": -3.61, "lower_mark_eV": -5.0, "upper_mark_eV": -2.2}, "Ga 4s": {"electrons_per_atom": 1.1, "centre_eV": -6.54, "lower_mark_eV": -8.9, "upper_mark_eV": -1.8}, "Ga 4p": {"electrons_per_atom": 2.1, "centre_eV": -3.02, "lower_mark_eV": -7.1, "upper_mark_eV": -0.5}}, "states_at_the_fermi_level_per_eV_per_atom": 0.38, "mean_states_per_eV_per_atom_in_ranges_from_the_fermi_level": {"−1.5 to 0 eV": 0.48, "−0.3 to 0 eV": 0.47, "0 to 0.3 eV": 0.36, "0 to 1.5 eV": 0.32}, "shares_at_the_fermi_level_percent": {"Ga 4p": 45, "Y 4d": 30, "Pd 4d": 14, "Ga 4s": 6, "the rest": 6}, "states_at_the_fermi_level_per_eV_per_atom_of_its_element": {"Y 4d": 0.57, "Pd 4d": 0.18, "Ga 4s": 0.048, "Ga 4p": 0.34}}, "ground_state": {"method": "r²SCAN", "program": "our DFT code", "energy_above_hull_meV_per_atom": 33, "magnetic_order": "none"}, "notes_on_the_results": {"notes": ["Within 1.5 eV of the Fermi level the density of states, per eV and atom and averaged over about 0.1 eV, is highest (0.56) at −0.75 eV. Within 1.5 eV of the Fermi level it is lowest (0.18) at +1.45 eV.", "The remaining notes are on the crystal's structure and ground state.", "The crystal lies 33 meV per atom above another structure of this formula, one from Alexandria in space group Ibam."]}, "run_times": {"this_property": ["Our DFT code, r²SCAN single point with density of states (20 atoms, 384 k-points, 2,250-point k-mesh for the density of states): 7.8 min on 16 vCPUs (Intel Xeon)."]}}